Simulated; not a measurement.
{"formula": "SrMg3TiN4", "space_group": "I4_1/a", "property": "point defect", "of": {"defect": "Li on Mg's site", "site": ["Mg", "16f", 0.023, 0.4083, 0.5596]}, "method": {"name": "r²SCAN supercell at one k-point, searched from several starting structures in PBEsol, corrected for its size, and set against HSE06's band edges", "program": "VASP 6.6.1, with our DFT code for the band edges and the permittivity, and pydefect 0.10.1 for the correction", "known_error": "Twenty-four acceptors' levels were 0.26 eV from measured ones on average, and mostly too deep, and localised holes were up to 0.8 eV too deep; formation energies were 0.5 eV off for Schottky and Frenkel pairs, nearly all in halides, and a like calculation of neutral oxygen vacancies was 0.8 eV off."}, "notes": ["Charges from +1 to −1 were calculated, in a supercell of 72 atoms whose images lie 10.8 Å apart. There, at one mean-value k-point, away from Γ, VASP relaxed twelve defect structures with PBEsol, and then, with r²SCAN, the best at each charge that the defect held. A relaxation stops, often at its first step in the second functional, once it is predicted to gain under 4 meV more in the first or 8 meV in the second, and that gain is counted. One that runs out of steps may have up to 50 meV left. The size correction (after Kumagai and Oba) uses a static permittivity of 15 to 22 by axis. Of three sites it is on the one that is lowest at a charge of −1, by 0.13 and 0.18 eV in PBEsol. Its other charges were started only there, and on another site its levels may differ.", "The remaining notes are on the crystal's structure and ground state.", "The gap in r²SCAN is typically 20 to 30% too narrow, by our tests."], "caution": "Some of these results are doubtful; see the notes after them.", "values": {"host_band_gap_eV": 3.59, "stable_charges": [0, -1], "further_charges_may_be_stable": true, "transition_levels": [{"charges": "0/-1", "above_valence_band_eV": 0.52, "below_conduction_band_eV": 3.08}], "formation_energy_with_fermi_level_at_valence_band_top_eV": {"+1": 2.65, "0": 1.82, "-1": 2.34}, "formation_energy_with_fermi_level_in_mid_gap_eV": 0.55, "growth_for_these_energies": {"favours_the_defect": "most", "chemical_potentials_from_elements_at_0_K_eV": {"Li": -0.38, "Mg": -0.92}, "in_equilibrium_with": ["N₂ gas at 1000 K and 1 bar", "solid Li₅TiN₃ from the Materials Project", "solid Sr₅Ti₂N₆ (structure by analogy)"]}, "unpaired_electrons": {"0": 1, "-1": 0}}, "structure": {"origin_choice": 2, "cell": {"a": 11.845, "c": 13.731}, "sites": [["Sr", "16f", 0.2446, 0.0042, 0.3155], ["Mg", "16f", 0.0158, 0.4021, 0.8177], ["Mg", "16f", 0.023, 0.4083, 0.5596], ["Mg", "16f", 0.0237, 0.4078, 0.0626], ["Ti", "16f", 0.0273, 0.4205, 0.31], ["N", "16f", 0.0631, 0.0862, 0.4276], ["N", "16f", 0.0657, 0.0787, 0.1943], ["N", "16f", 0.0758, 0.0759, 0.6864], ["N", "16f", 0.0848, 0.0837, 0.9422]], "relaxed_in": "r²SCAN", "starting_structure": "a guess, made by putting other elements into another crystal's structure, and relaxing or resizing it with learned potentials"}, "ground_state": {"method": "r²SCAN", "program": "our DFT code", "energy_above_hull_meV_per_atom": 0, "magnetic_order": "none"}, "notes_on_the_results": {"notes": ["Aligned by the mean electrostatic potential, HSE06's valence-band top lies 0.51 eV below r²SCAN's, and its conduction-band bottom 0.03 eV above r²SCAN's, whose gap is 3.06 eV with the supercell's settings. Unless it is said below, a deep level stays put while those edges move, so its depth changes by that edge's shift.", "At the level (0/−1) the hole is localised on and around one N (one with 1 Li, 2 Mg, 2 Sr and 1 Ti neighbours), though it is at the point of spreading. Its energy is taken from the orbital that it empties, in the distorted cell with that orbital filled, since r²SCAN would spread it out, and moves with the valence-band top from r²SCAN to HSE06. In our tests holes that spread this far over their neighbours came out 0.2 to 0.3 eV too deep in a cell of the usual size. It isn't known whether the defect can turn positive, since no starting structure put a second hole into the first one's distortion.", "At a charge of −1, it has 4 N at 2.07 to 2.17 Å, where Mg had 4 N at 2.04 to 2.17 Å. At a charge of 0 the defect has the localised hole. 28% of its orbital is on one N, with 35% in all on two more N nearby. The first N's bond to Ti, of 1.91 Å, hardly changes, its 2 bonds to Mg, of 2.03 to 2.10 Å, lengthen by 0.03 Å, its bond to Li, of 2.14 Å, lengthens by 0.02 Å, and its 2 bonds to Sr, of 2.75 to 2.87 Å, lengthen by between 0.05 and 0.11 Å.", "The following capture's numbers are only for information, and aren't settled, since the carrier is loosely trapped, and in GaN such a one's emission came out 0.8 eV too low. At a charge of 0 the defect can capture an electron from the conduction-band bottom, which frees 3.08 eV. The atoms then move, by 1.7 amu^½ Å in mass-weighted distance, and give 0.50 eV to phonons, so the emission peaks at 2.58 eV. Of that relaxation, 0.24 eV is the correction for the cell's size, mostly for the ions' polarisation beyond it. The motion and its forces are only those within the cell. By the forces that set off that motion, the phonons' mean energy is 60 meV, and so the Huang–Rhys factor is 8.3. That makes the band 0.41 eV wide at half its height in the cold, and 0.45 eV at 300 K. The two states' parabolas cross 3.3 eV up, which is the classical barrier to capture without light. Any error in HSE06's gap passes into these energies.", "N₂ is taken as no richer than at 1000 K and 1 bar, and all else is at 0 K. With the Fermi level less than 1.25 eV below the conduction-band bottom its energy is below zero, so it would form until it had pushed the Fermi level back.", "Only the nearest neighbours are listed, so longer bonds may be left out. HSE06 often makes so wide a gap too narrow, by a few tenths of an eV or, in the widest, by over 2 eV, so levels may lie further from one edge or both than is given, and one just inside the true gap may be missed. The edges' error also passes into the formation energies of charged states, and of those with a shallow or localised carrier."]}, "run_times": {"this_property": ["Our DFT code, r²SCAN single point (72 atoms, 16 k-points): 14 s on 16 vCPUs (Intel Xeon).", "Our DFT code, HSE06 single point with band energies (72 atoms, 2×2×2 k-mesh, bands at 2 k-points): 4.5 min on 32 vCPUs (Intel Xeon).", "Our DFT code, r²SCAN single point with band energies (72 atoms, 3×3×3 k-mesh, bands at 4 k-points): 13 s on 16 vCPUs (AMD EPYC).", "Our DFT code, r²SCAN DFPT Γ-point phonons, permittivity and Born charges with their ground state (72 atoms, 16 k-points, further k-points of its own for the field's response): 10 min on 16 vCPUs (Intel Xeon).", "pydefect, finite-size charge corrections, 20 runs: 2 to 3 s each on 4 vCPUs (Intel Xeon), summing to 41 s.", "Its runs, timed or not, include those on the perfect crystal, and any on an element, but not those behind its hull of competing phases."]}}